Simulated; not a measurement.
{"formula": "NaMg3Al6Si6O18(BO3)3(OH)4", "space_group": "R3m", "property": "Pockels effect", "method": {"name": "r²SCAN perturbation theory for χ⁽²⁾, the Raman tensors, the Born charges and the vibrations at Γ, in a clamped cell at 0 K and at low optical frequency", "program": "The DFT code, with our own scripts for combining those by Veithen, Gonze and Ghosez's formula", "known_error": "In our tests on ten bulk crystals with gaps over 1.5 eV in r²SCAN, a main entry was typically 16% from the measured one and 0.6 to 1.3 times it, but three or four times off against films of AlN and GaN, and other entries were rougher."}, "notes": ["r is in Voigt's notation, with x along a and z along c. Symmetry gives the entries that aren't listed, and all change sign in the inverted crystal.", "Each largest value is over all polarisations of the light and directions of the field. The field's sense, which isn't given, is the one that makes r positive, and its parts' signs follow that.", "A field E changes the refractive index n by −n³rE/2.", "The groups that contain hydrogen are held in one orientation here. In a real crystal such groups often turn or are disordered, which can average their share of the effect away.", "The remaining notes are on the crystal's structure and ground state.", "The gap in r²SCAN is typically 20 to 30% too narrow, by our tests."], "values": {"largest_r_pm_per_V": 1.03, "largest_n3r_pm_per_V": 4.27, "largest_n3r_over_the_permittivity_along_the_field_pm_per_V": 0.79, "of_the_largest_r": {"light_polarised": "along c", "field": "along c", "electrons_part_pm_per_V": 0.32, "ions_part_pm_per_V": 0.71, "clamped_permittivity_along_the_field": 5.37, "vibrations_that_give_most": [{"frequency_cm-1": 376, "part_pm_per_V": 0.26, "kinetic_energy": "66% on O and 29% on Al"}, {"frequency_cm-1": 227, "part_pm_per_V": 0.21, "kinetic_energy": "39% on Na and 36% on O"}]}, "r_pm_per_V": {"r33": -1.03, "r22": -0.25, "r13": -0.25, "r51": 0.08}, "electrons_parts_pm_per_V": {"r33": -0.32, "r22": -0.18, "r13": 0.03, "r51": 0.03}, "ions_parts_pm_per_V": {"r33": -0.71, "r22": -0.07, "r13": -0.28, "r51": 0.05}, "refractive_indices_for_light_polarised": {"across c": 1.627, "along c": 1.606}}, "measured": ["Measured: refractive index 1.65 (dravite, at 589 nm, in the basal plane).", "Measured: refractive index 1.611 (dravite, at 589 nm, along c).", "Measured: refractive index 1.634 (dravite, at 589 nm, in the basal plane).", "Measured: refractive index 1.628 (dravite, at 589 nm, along c).", "Measured: refractive index 1.619 (tourmaline, single crystal, at 589 nm, along c)."], "structure": {"cell": {"a": 15.968, "c": 7.185}, "sites": [["Na", "3a", 0, 0, 0.0007], ["Mg", "9b", 0.0632, 0.9368, 0.6303], ["Al", "18c", 0.0352, 0.405, 0.3109], ["H", "3a", 0, 0, 0.3476], ["H", "9b", 0.1346, 0.8654, 0.8797], ["Si", "18c", 0.0018, 0.1923, 0.259], ["B", "9b", 0.2233, 0.7767, 0.47], ["O", "3a", 0, 0, 0.4801], ["O", "9b", 0.0925, 0.9075, 0.1688], ["O", "9b", 0.1351, 0.8649, 0.7453], ["O", "9b", 0.2405, 0.7595, 0.8562], ["O", "9b", 0.2716, 0.7284, 0.4459], ["O", "18c", 0.0093, 0.1984, 0.4809], ["O", "18c", 0.0483, 0.3811, 0.8422], ["O", "18c", 0.1228, 0.3952, 0.4809]], "relaxed_in": "r²SCAN", "starting_structure": "a calculated one from the Materials Cloud three-dimensional crystals database, as copied in the data set Massive Atomic Diversity"}, "ground_state": {"method": "r²SCAN", "program": "dft", "energy_above_hull_meV_per_atom": 0, "magnetic_order": "none"}, "notes_on_the_results": {"notes": ["The electrons' response keeps r²SCAN's own gap, which is about 5.6 eV on its k-mesh, though a mesh can miss the band edges. The cell is clamped, as above its acoustic resonances, so the part that a piezoelectric strain adds is left out.", "The product n³r is largest for about the same light and field as r.", "The ratio of n³r to the clamped permittivity along the field is largest for about the same light and field as r."]}, "run_times": {"this_property": ["r²SCAN DFPT Raman tensors and χ⁽²⁾ with their ground state (54 atoms, 5 k-points, 20-point k-mesh for the density and further k-points of its own for the field's response): 4.6 min on 16 vCPUs (Intel Xeon).", "r²SCAN DFPT Γ-point phonons, permittivity and Born charges with their ground state (54 atoms, 28 k-points, further k-points of its own for the field's response): 2.5 min on 16 vCPUs (AMD EPYC).", "Together these used 1.9 vCPU-hours."]}}